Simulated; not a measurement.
{"formula": "Ca4Ta2O9", "space_group": "P-3c1", "property": "phonon spectrum", "method": {"name": "harmonic phonons by finite displacements in r²SCAN", "program": "The DFT code for the forces and phonopy 4.13 for the interpolation, with our own scripts for the force constants and sums", "known_error": "In our tests of r²SCAN on insulators without moments, the highest optical frequency at Γ, without any longitudinal shift, was typically 1.3% from the measured one (91 crystals) and the entropy at 298 K 1.2% (62), with nine in ten within about 6 and 4%, but one soft polar mode was 30% too low."}, "notes": ["The force constants are from frozen waves at 4 distinct wavevectors, on a superlattice that is at least 11 Å across.", "The LO–TO splitting is from Born charges and ε∞ found by perturbation theory with r²SCAN.", "The sums over the modes are given whether or not the crystal survives to each temperature, and leave out anharmonicity and thermal expansion.", "An instability between the calculated wavevectors could be missed, as could a weak one to a uniform strain.", "The Debye temperature is that of a Debye spectrum with the same mean frequency, and can lie far from the usual one, which rests on the sound waves.", "The dispersion's lines are in the reciprocal axes of the conventional cell, and run from Γ up to the wave that doubles the primitive cell. A point with * is interpolated, which is least sure for the lowest branches, and can make a real mode imaginary. At ζ = 0 the longitudinal modes have their shift for that direction.", "The values leave out spin–orbit coupling.", "The remaining notes are on the crystal's structure and ground state.", "In a wide-gap oxide of Ti, V, Nb, Ta, Mo or W, the gap in r²SCAN is typically 0 to 15% below the measured edge of absorption, by our tests."], "caution": "The crystal's structure or ground state is in some doubt; see the notes after the results.", "structure": {"cell": {"a": 5.624, "c": 14.736}, "sites": [["Ca", "4d", "1/3", "2/3", 0.0245], ["Ca", "4d", "1/3", "2/3", 0.3051], ["Ta", "4c", 0, 0, 0.1464], ["O", "6f", 0.2617, 0, 0.25], ["O", "12g", 0.0403, 0.3233, 0.911]], "relaxed_in": "r²SCAN", "starting_structure": "a calculated one from the Materials Project"}, "values": {"has_imaginary_modes": false, "highest_frequency_cm-1": 776, "optical_frequencies_at_gamma_cm-1": [67, 67, 69, 69, 91, 109, 109, 140, 154, 162, 171, 171, 176, 182, 190, 190, 197, 202, 215, 215, 230, 230, 240, 242, 242, 246, 248, 248, 260, 260, 262, 262, 273, 279, 279, 283, 283, 284, 285, 287, 295, 295, 300, 300, 326, 329, 329, 338, 338, 356, 356, 377, 377, 379, 380, 380, 384, 384, 394, 394, 436, 444, 449, 452, 452, 454, 454, 532, 532, 533, 533, 545, 591, 591, 594, 594, 596, 596, 599, 599, 624, 627, 650, 736, 766, 774, 776], "frequencies_at_zone_boundary_cm-1": {"A": [34, 34, 34, 34, 63, 63, 97, 97, 97, 97, 146, 146, 166, 166, 180, 180, 180, 180, 200, 200, 218, 218, 222, 222, 222, 222, 250, 250, 250, 250, 256, 256, 256, 256, 271, 271, 282, 282, 282, 282, 289, 289, 297, 297, 297, 297, 315, 315, 335, 335, 348, 348, 348, 348, 378, 378, 378, 378, 390, 390, 390, 390, 438, 438, 453, 453, 453, 453, 457, 457, 533, 533, 533, 533, 592, 592, 592, 592, 598, 598, 598, 598, 626, 626, 651, 651, 765, 765, 775, 775], "M": [66, 81, 83, 90, 92, 94, 106, 112, 123, 123, 128, 137, 139, 140, 143, 145, 157, 161, 180, 186, 193, 198, 214, 215, 216, 220, 222, 226, 233, 237, 243, 244, 257, 259, 261, 274, 275, 275, 276, 282, 285, 300, 301, 305, 307, 307, 317, 327, 337, 340, 348, 350, 351, 355, 372, 375, 388, 390, 392, 401, 409, 410, 414, 418, 425, 438, 454, 454, 463, 473, 513, 515, 539, 539, 557, 563, 588, 594, 598, 607, 613, 613, 644, 645, 702, 716, 739, 739, 771, 774], "L": [73, 73, 86, 86, 95, 95, 110, 110, 123, 123, 134, 134, 136, 136, 150, 150, 154, 154, 181, 181, 198, 198, 208, 208, 216, 216, 228, 228, 242, 242, 245, 245, 254, 254, 266, 266, 274, 274, 276, 276, 295, 295, 303, 303, 306, 306, 322, 322, 340, 340, 352, 352, 354, 354, 372, 372, 389, 389, 396, 396, 409, 409, 413, 413, 435, 435, 454, 454, 468, 468, 514, 514, 539, 539, 560, 560, 590, 590, 604, 604, 613, 613, 644, 644, 709, 709, 739, 739, 772, 772]}, "dispersion_cm-1": {"(ζ, 0, 0)": {"ζ = 0": [0, 0, 0, 67, 67, 69, 69, 91, 109, 109, 140, 154, 162, 171, 176, 179, 182, 190, 191, 197, 202, 215, 215, 230, 230, 240, 242, 242, 246, 248, 248, 260, 260, 262, 273, 275, 279, 283, 283, 284, 285, 287, 288, 295, 295, 300, 301, 326, 329, 329, 339, 339, 356, 359, 377, 377, 379, 380, 384, 384, 394, 394, 424, 436, 444, 449, 452, 454, 454, 507, 532, 532, 533, 533, 545, 591, 592, 594, 594, 596, 599, 599, 624, 627, 650, 736, 741, 766, 774, 776], "ζ = 1/4*": [44, 54, 70, 82, 87, 96, 97, 104, 106, 107, 129, 142, 146, 155, 162, 168, 172, 172, 194, 195, 199, 207, 219, 221, 222, 228, 230, 235, 237, 243, 246, 248, 256, 256, 259, 267, 270, 273, 280, 285, 290, 290, 298, 301, 305, 311, 311, 317, 337, 338, 342, 344, 359, 360, 368, 371, 384, 386, 393, 395, 396, 404, 424, 425, 429, 440, 452, 453, 490, 497, 515, 518, 533, 534, 553, 553, 593, 595, 597, 607, 607, 612, 619, 628, 699, 732, 737, 751, 771, 775], "ζ = 1/2": [66, 81, 83, 90, 92, 94, 106, 112, 123, 123, 128, 137, 139, 140, 143, 145, 157, 161, 180, 186, 193, 198, 214, 215, 216, 220, 222, 226, 233, 237, 243, 244, 257, 259, 261, 274, 275, 275, 276, 282, 285, 300, 301, 305, 307, 307, 317, 327, 337, 340, 348, 350, 351, 355, 372, 375, 388, 390, 392, 401, 409, 410, 414, 418, 425, 438, 454, 454, 463, 473, 513, 515, 539, 539, 557, 563, 588, 594, 598, 607, 613, 613, 644, 645, 702, 716, 739, 739, 771, 774]}, "(ζ, ζ, 0)": {"ζ = 0": [0, 0, 0, 67, 67, 69, 69, 91, 109, 109, 140, 154, 162, 171, 176, 179, 182, 190, 191, 197, 202, 215, 215, 230, 230, 240, 242, 242, 246, 248, 248, 260, 260, 262, 273, 275, 279, 283, 283, 284, 285, 287, 288, 295, 295, 300, 301, 326, 329, 329, 339, 339, 356, 359, 377, 377, 379, 380, 384, 384, 394, 394, 424, 436, 444, 449, 452, 454, 454, 507, 532, 532, 533, 533, 545, 591, 592, 594, 594, 596, 599, 599, 624, 627, 650, 736, 741, 766, 774, 776], "ζ = 1/3*": [67, 79, 94, 94, 99, 99, 105, 108, 114, 114, 120, 120, 136, 136, 154, 154, 155, 160, 183, 183, 187, 193, 198, 198, 210, 222, 224, 224, 238, 238, 251, 251, 258, 258, 268, 271, 271, 271, 277, 277, 298, 298, 307, 310, 315, 315, 316, 332, 338, 339, 351, 351, 351, 358, 375, 375, 397, 397, 400, 400, 406, 407, 420, 420, 424, 424, 458, 466, 466, 468, 468, 470, 554, 554, 558, 558, 592, 593, 603, 603, 609, 609, 677, 677, 686, 686, 737, 742, 770, 775], "ζ = 1/2": [66, 81, 83, 90, 92, 94, 106, 112, 123, 123, 128, 137, 139, 140, 143, 145, 157, 161, 180, 186, 193, 198, 214, 215, 216, 220, 222, 226, 233, 237, 243, 244, 257, 259, 261, 274, 275, 275, 276, 282, 285, 300, 301, 305, 307, 307, 317, 327, 337, 340, 348, 350, 351, 355, 372, 375, 388, 390, 392, 401, 409, 410, 414, 418, 425, 438, 454, 454, 463, 473, 513, 515, 539, 539, 557, 563, 588, 594, 598, 607, 613, 613, 644, 645, 702, 716, 739, 739, 771, 774]}, "(0, 0, ζ)": {"ζ = 0": [0, 0, 0, 67, 67, 69, 69, 91, 109, 109, 148, 154, 162, 171, 171, 176, 182, 190, 190, 197, 202, 215, 215, 230, 230, 240, 242, 242, 248, 248, 260, 260, 262, 262, 273, 278, 279, 279, 283, 283, 284, 287, 295, 295, 300, 300, 304, 326, 329, 338, 339, 339, 356, 356, 377, 377, 380, 380, 384, 384, 394, 394, 436, 444, 449, 452, 452, 454, 454, 461, 532, 532, 533, 533, 591, 591, 594, 594, 596, 596, 599, 599, 624, 627, 650, 651, 764, 766, 774, 776], "ζ = 1/4*": [17, 17, 33, 51, 51, 84, 84, 84, 106, 106, 146, 153, 159, 173, 174, 174, 187, 187, 194, 201, 202, 217, 217, 228, 228, 234, 245, 245, 251, 251, 256, 256, 261, 261, 272, 273, 280, 280, 283, 283, 288, 288, 295, 295, 299, 299, 307, 322, 331, 337, 341, 341, 354, 354, 377, 377, 379, 379, 386, 386, 393, 393, 436, 441, 452, 452, 452, 454, 454, 460, 533, 533, 533, 533, 591, 591, 593, 593, 597, 597, 598, 598, 624, 627, 650, 651, 764, 765, 775, 776], "ζ = 1/2": [34, 34, 34, 34, 63, 63, 97, 97, 97, 97, 146, 146, 166, 166, 180, 180, 180, 180, 200, 200, 218, 218, 222, 222, 222, 222, 250, 250, 250, 250, 256, 256, 256, 256, 271, 271, 282, 282, 282, 282, 289, 289, 297, 297, 297, 297, 315, 315, 335, 335, 348, 348, 348, 348, 378, 378, 378, 378, 390, 390, 390, 390, 438, 438, 453, 453, 453, 453, 457, 457, 533, 533, 533, 533, 592, 592, 592, 592, 598, 598, 598, 598, 626, 626, 651, 651, 765, 765, 775, 775]}}, "density_of_states": {"bin_width_cm-1": 40, "percent_of_modes": [0, 3, 7, 7, 6, 8, 12, 9, 7, 8, 6, 4, 3, 4, 3, 5, 1, 2, 2, 2]}, "mean_frequency_cm-1": 345, "mean_frequency_by_element_cm-1": {"Ca": 235, "Ta": 178, "O": 432}, "debye_temperature_of_the_mean_frequency_K": 663, "widest_gap_cm-1": 0, "zero_point_energy_meV_per_atom": 64.2, "vibrational_free_energy_meV_per_atom": {"50 K": 64, "100 K": 63, "200 K": 54, "298 K": 37, "600 K": -50, "1000 K": -221}, "vibrational_entropy_J_per_K_mol_atoms": {"50 K": 1.1, "100 K": 4.5, "200 K": 12.6, "298 K": 19.6, "600 K": 34.7, "1000 K": 46.9}, "isochoric_heat_capacity_J_per_K_mol_atoms": {"50 K": 2.6, "100 K": 7.8, "200 K": 15.5, "298 K": 19.4, "600 K": 23.3, "1000 K": 24.3}, "isochoric_specific_heat_at_298_K_J_per_g_K": 0.437, "mean_on_site_force_constant_N_per_m": {"Ca": 149, "Ta": 557, "O": 204}, "rms_displacement_along_one_axis_at_298_K_Å": {"Ca": 0.079, "Ta": 0.063, "O": 0.083}, "rms_displacement_along_one_axis_at_0_K_Å": {"Ca": 0.046, "Ta": 0.028, "O": 0.056}, "rms_displacement_by_axis_at_298_K_Å": {"Ca": {"c": 0.083, "perpendicular to c": 0.077}, "Ta": {"c": 0.064, "perpendicular to c": 0.063}, "O": {"c": 0.086, "perpendicular to c": 0.082}}}, "ground_state": {"method": "r²SCAN", "program": "dft", "energy_above_hull_meV_per_atom": 16, "magnetic_order": "none"}, "notes_on_the_results": {"notes": ["The optical frequencies at Γ are without the shift of the longitudinal modes, which takes none above the highest.", "The zone's boundary is listed only where a wave doubles the cell. The softest mode there has 55% of its kinetic energy on Ta, 24% on Ca and 21% on O, and moves the atoms mostly perpendicular to c.", "The spectrum has no gap wider than 6 cm⁻¹.", "The remaining notes are on the crystal's structure and ground state.", "The crystal lies 16 meV per atom above another structure of this formula, one from the Materials Project in space group P2_1/c."]}, "run_times": {"this_property": ["r²SCAN single point (30 atoms, 32 k-points): 15 s on 4 vCPUs (AMD EPYC).", "r²SCAN single point, 70 runs: from 11 s (30 atoms, 32 k-points) to 1.8 min (60 atoms, 16 k-points) on 16 vCPUs (AMD EPYC), summing to 33 min.", "r²SCAN DFPT permittivity and Born charges with their ground state (30 atoms, 36 k-points, further k-points of its own for the field's response): 14 s on 16 vCPUs (AMD EPYC).", "phonopy, phonon spectrum and thermal properties from given force constants (30 atoms): 9 s on 4 vCPUs (AMD EPYC).", "phonopy, phonon density of states from given force constants (30 atoms): 4 s on 4 vCPUs (AMD EPYC).", "phonopy, phonon dispersion from given force constants (30 atoms): 1 s on 4 vCPUs (AMD EPYC).", "Together these used 8.8 vCPU-hours."]}}